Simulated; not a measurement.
{"material": "A free film of α (corundum, R-3c) Al2O3 with (0001) faces, 7 layers of cations thick, in a 2×2 cell, at its crystal's own lattice, bare, doped with 1 × (1 Y for Al) in the cell", "series": ["A free film of α (corundum, R-3c) Al2O3 with (0001) faces, 7 layers of cations thick, in a 2×2 cell, at its crystal's own lattice, bare, doped with 1 × (a dopant's neutral group) in the cell. What changes is the dopant."], "method": "Plane-wave PAW DFT in VASP 6.6.1, with static nuclei and a 600 eV cutoff, on a neutral periodic film of Al55YO84 with 14 Å of vacuum and a dipole correction. It was cut from the crystal's r²SCAN+rVV10 structure (indexed on a cell of 4.750, 4.750 and 12.963 Å at 90.0°, 90.0° and 120.0°), with a face of 9.499 × 9.499 Å at 60.0°. Energies are on a 1×2 k-mesh that is shifted off Γ. Levels are on a 2×2 one with Γ, which can miss a band's edge, and so are HSE06's energies, as differences from r²SCAN+rVV10's. One-shot HSE06 is HSE06's energy and levels on r²SCAN+rVV10's orbitals, without self-consistency. There is no vibrational energy, substrate or electrode. The cell has 56 cation sites, 8 in each layer, so the dopants aren't dilute. At each depth the learned potential PET-MAD, with an electrostatic term of ours, searched their sites and surroundings, from the undoped film's r²SCAN+rVV10 structure. The dopants stay in the named layers of cations, or for an anion beside them, and anything that only balances their charge may lie about a layer further. The middle is only 3 layers under a face's, so it isn't the bulk. r²SCAN+rVV10 relaxed the lowest few, with every atom free and steps from PET-MAD, and the other functionals' values are single points on the lowest that keeps the phase, or failing that the lowest. For the solution energy the undoped film takes up 1 cation of bixbyite Y2O3 and gives off 1 cation of corundum. By our own mark, a doped film keeps its phase if the bonds of the half of its cations that lie furthest from the dopants are, as vectors, within 0.16 Å of the undoped film's on average.", "known_errors": ["r²SCAN+rVV10's segregation energies, against 4 estimated from annealed surfaces (Y in ZrO2 and Al2O3, Ca in MgO and Mg in Al2O3): 143% off on average (our mark is 50%), and 3 are too large in size; 4 of 4 have the right sign. This missed our marks. Their trends across dopants, and the solution energies, are unchecked.", "The crystals' ionisation energies in HSE06, one-shot or self-consistent, against 9 from photoemission on oxides and GaN: 7% off on average (our mark is 10%), and 3 are too large in size; the changes between them are 71% off (mark 50%), and 24 of 27 go the right way. This missed our marks.", "A search with twice the effort, from another seed, found a lower form, by over 0.05 eV a cell, in 3 of 35 of the dopants' depths that keep their phase. The largest gain was 1.05 eV a cell, or 70% of their mean solution energy.", "In PBEsol, Quantum ESPRESSO's energies for each area differ from VASP's by 1.1% on average, in 82 of our bare films.", "On average over the 27 of our bare Al2O3 films that had both, one-shot HSE06 differs from self-consistent HSE06 by 0.2% in the energy for each area, +0.06 eV (+0.8%) in the ionisation energy and -0.01 eV (-0.2%) in the gap.", "A dopant's own empty level may be further off. One-shot gaps are wider than self-consistent ones by 10% in TiO2, 32% in CeO2, and within 5% of them in our other compounds that had both.", "A doped film often has several nearly tied forms, and which is lowest can change the vacuum's step by 1 eV, or as much as its whole size."], "thickness_at_the_crystal's_density_nm": 1.51, "segregation_energy_eV_per_Y": {"about": "The film's energy with the dopants there, over that with them in its middle.", "in the top layer": {"r²SCAN+rVV10": -2.098, "r²SCAN": -2.133, "PBEsol": -2.032, "LDA": -1.863, "one-shot HSE06": -1.966, "methods_agree_on_the_sign": "yes"}, "in the second layer": {"r²SCAN+rVV10": -0.142, "r²SCAN": -0.166, "PBEsol": -0.069, "LDA": -0.055, "one-shot HSE06": -0.131, "methods_agree_on_the_sign": "yes"}}, "about_the_edges": "Against the vacuum beside each face. The film's own edges are its last filled and first empty levels, wherever in the film they lie.", "the_undoped_film's_own_edges_eV": {"r²SCAN+rVV10": {"top": {"ionisation_energy": 6.64, "electron_affinity": 1.24}, "bottom": {"ionisation_energy": 6.65, "electron_affinity": 1.25}, "gap": 5.4}, "one-shot HSE06": {"top": {"ionisation_energy": 7.47, "electron_affinity": 1.19}, "bottom": {"ionisation_energy": 7.48, "electron_affinity": 1.2}, "gap": 6.28}}, "about_the_sites": "Coordinations are Hoppe's effective ones, with their weighted bond lengths, and charges are Bader's.", "with_the_dopants": {"in the top layer": {"search": "PET-MAD relaxed 176 starts, of which 0 left the phase, and r²SCAN+rVV10 relaxed 1. Of PET-MAD's starts, 2 came from the forms that like dopants or hosts take.", "r²SCAN+rVV10_change_in_the_bonds_far_from_them_A": 0.0, "that_change_in_each_layer_from_the_top_A": [0.13, 0.03, 0.01, 0.01, 0.0, 0.0, 0.0], "solution_energy_eV_per_Y": {"r²SCAN+rVV10": 0.554, "r²SCAN": 0.607, "PBEsol": 0.482, "LDA": 0.4, "one-shot HSE06": 0.676, "methods_agree_on_the_sign": "yes"}, "change_from_the_undoped_film_in_the_top's_vacuum_over_the_bottom's_eV": {"r²SCAN+rVV10": -1.36, "r²SCAN": -1.36, "PBEsol": -1.28, "LDA": -1.28}, "the_film's_own_edges_eV": {"r²SCAN+rVV10": {"top": {"ionisation_energy": 5.15, "electron_affinity": 0.98}, "bottom": {"ionisation_energy": 6.52, "electron_affinity": 2.35}, "gap": 4.17}, "one-shot HSE06": {"top": {"ionisation_energy": 5.97, "electron_affinity": 1.1}, "bottom": {"ionisation_energy": 7.34, "electron_affinity": 2.47}, "gap": 4.87}}, "r²SCAN+rVV10_sites": [{"what": "Y", "depth_under_the_top_layer_A": -1.35, "coordination": 3.0, "bond_A": 2.021, "bader_charge_e": 2.14}]}, "in the second layer": {"search": "PET-MAD relaxed 176 starts, of which 0 left the phase, and r²SCAN+rVV10 relaxed 1. Of PET-MAD's starts, 2 came from the forms that like dopants or hosts take.", "r²SCAN+rVV10_change_in_the_bonds_far_from_them_A": 0.0, "that_change_in_each_layer_from_the_top_A": [0.12, 0.07, 0.03, 0.01, 0.0, 0.0, 0.0], "solution_energy_eV_per_Y": {"r²SCAN+rVV10": 2.51, "r²SCAN": 2.574, "PBEsol": 2.445, "LDA": 2.209, "one-shot HSE06": 2.511, "methods_agree_on_the_sign": "yes"}, "change_from_the_undoped_film_in_the_top's_vacuum_over_the_bottom's_eV": {"r²SCAN+rVV10": -0.18, "r²SCAN": -0.19, "PBEsol": -0.18, "LDA": -0.18}, "the_film's_own_edges_eV": {"r²SCAN+rVV10": {"top": {"ionisation_energy": 6.33, "electron_affinity": 1.32}, "bottom": {"ionisation_energy": 6.53, "electron_affinity": 1.51}, "gap": 5.02}, "one-shot HSE06": {"top": {"ionisation_energy": 7.17, "electron_affinity": 1.25}, "bottom": {"ionisation_energy": 7.36, "electron_affinity": 1.45}, "gap": 5.92}}, "r²SCAN+rVV10_sites": [{"what": "Y", "depth_under_the_top_layer_A": 0.76, "coordination": 6.0, "bond_A": 2.157, "bader_charge_e": 2.19}]}, "in the middle": {"search": "PET-MAD relaxed 176 starts, of which 0 left the phase, and r²SCAN+rVV10 relaxed 1. Of PET-MAD's starts, 2 came from the forms that like dopants or hosts take.", "r²SCAN+rVV10_change_in_the_bonds_far_from_them_A": 0.02, "that_change_in_each_layer_from_the_top_A": [0.01, 0.02, 0.05, 0.11, 0.05, 0.02, 0.01], "solution_energy_eV_per_Y": {"r²SCAN+rVV10": 2.652, "r²SCAN": 2.74, "PBEsol": 2.514, "LDA": 2.264, "one-shot HSE06": 2.642, "methods_agree_on_the_sign": "yes"}, "change_from_the_undoped_film_in_the_top's_vacuum_over_the_bottom's_eV": {"r²SCAN+rVV10": 0.39, "r²SCAN": 0.39, "PBEsol": 0.36, "LDA": 0.36}, "the_film's_own_edges_eV": {"r²SCAN+rVV10": {"top": {"ionisation_energy": 6.68, "electron_affinity": 1.61}, "bottom": {"ionisation_energy": 6.3, "electron_affinity": 1.23}, "gap": 5.07}, "one-shot HSE06": {"top": {"ionisation_energy": 7.51, "electron_affinity": 1.56}, "bottom": {"ionisation_energy": 7.13, "electron_affinity": 1.18}, "gap": 5.95}}, "r²SCAN+rVV10_sites": [{"what": "Y", "depth_under_the_top_layer_A": 5.59, "coordination": 5.5, "bond_A": 2.131, "bader_charge_e": 2.18}]}}, "r²SCAN+rVV10_structure_with_the_dopants_in_the_top_layer": {"cell_A": [[9.499, 0.0, 0.0], [4.75, 8.227, 0.0], [0.0, 0.0, 28.2]], "fractional_positions": {"Y": "0.8331 0.3330 0.7511", "O": "0.1563 0.0142 0.7150; 0.8286 0.6562 0.7150; 0.5143 0.3285 0.7150; 0.5122 0.8285 0.7137; 0.6584 0.0121 0.7137; 0.3286 0.1583 0.7137; 0.0131 0.8284 0.7136; 0.3285 0.6575 0.7135; 0.1576 0.5131 0.7135; 0.8276 0.1546 0.7135; 0.6547 0.5169 0.7135; 0.0170 0.3275 0.7135; 0.3439 0.4975 0.6382; 0.1578 0.8438 0.6382; 0.9976 0.6576 0.6382; 0.4982 0.1569 0.6381; 0.6569 0.8440 0.6381; 0.3441 0.9981 0.6381; 0.1563 0.3444 0.6374; 0.8445 0.9984 0.6374; 0.4985 0.6561 0.6374; 0.0015 0.1526 0.6372; 0.6527 0.3449 0.6372; 0.8451 0.5014 0.6372; 0.9863 0.3331 0.5606; 0.6797 0.4861 0.5606; 0.8333 0.1795 0.5606; 0.6790 0.9861 0.5605; 0.3339 0.1788 0.5604; 0.4863 0.8337 0.5604; 0.3339 0.6786 0.5604; 0.1788 0.4863 0.5604; 0.9865 0.8338 0.5604; 0.1801 0.9850 0.5602; 0.8339 0.6799 0.5602; 0.4852 0.3337 0.5602; 0.6665 0.3191 0.4840; 0.8194 0.5130 0.4840; 0.0133 0.1662 0.4840; 0.1664 0.3190 0.4839; 0.8193 0.0131 0.4839; 0.5134 0.6661 0.4839; 0.3194 0.0132 0.4838; 0.6663 0.8191 0.4838; 0.5135 0.1660 0.4838; 0.1664 0.8190 0.4838; 0.3193 0.5131 0.4838; 0.0134 0.6661 0.4838; 0.8467 0.1529 0.4074; 0.9989 0.3464 0.4074; 0.6533 0.4986 0.4074; 0.8467 0.6529 0.4074; 0.1533 0.9987 0.4074; 0.4990 0.3463 0.4074; 0.3467 0.1529 0.4073; 0.4990 0.8463 0.4073; 0.6533 0.9986 0.4073; 0.9989 0.8464 0.4073; 0.3468 0.6529 0.4073; 0.1533 0.4985 0.4073; 0.9884 0.1769 0.3302; 0.6773 0.3329 0.3301; 0.8333 0.4880 0.3301; 0.9884 0.6769 0.3301; 0.4884 0.1769 0.3301; 0.1773 0.8329 0.3301; 0.3333 0.4880 0.3301; 0.6773 0.8328 0.3301; 0.4884 0.6769 0.3301; 0.3333 0.9880 0.3301; 0.1773 0.3328 0.3301; 0.8333 0.9880 0.3301; 0.8203 0.1737 0.2541; 0.8203 0.6736 0.2541; 0.3203 0.6736 0.2541; 0.6741 0.5040 0.2541; 0.3203 0.1736 0.2541; 0.1741 0.5041 0.2541; 0.1741 0.0041 0.2541; 0.0045 0.3197 0.2541; 0.6741 0.0041 0.2541; 0.5045 0.3198 0.2540; 0.0045 0.8198 0.2540; 0.5045 0.8198 0.2540", "Al": "0.3321 0.8333 0.7145; 0.8337 0.8321 0.7145; 0.3333 0.3336 0.7143; 0.4998 0.9996 0.6830; 0.9986 0.0021 0.6825; 0.5022 0.4983 0.6825; 0.9985 0.4986 0.6825; 0.1664 0.6664 0.6736; 0.6680 0.1672 0.6735; 0.1639 0.1679 0.6735; 0.6673 0.6638 0.6735; 0.8331 0.3329 0.6083; 0.3334 0.8325 0.6058; 0.8332 0.8332 0.6058; 0.3327 0.3331 0.6058; 0.4998 0.9996 0.5908; 0.9999 0.0004 0.5906; 0.5006 0.4986 0.5906; 0.9988 0.4997 0.5906; 0.1661 0.1663 0.5309; 0.6666 0.6658 0.5309; 0.6665 0.1664 0.5309; 0.1664 0.6662 0.5308; 0.8331 0.3328 0.5141; 0.3331 0.8328 0.5131; 0.8330 0.8328 0.5131; 0.3331 0.3328 0.5131; 0.9996 0.9996 0.4544; 0.9995 0.4993 0.4544; 0.5000 0.4991 0.4544; 0.4997 0.9993 0.4543; 0.1662 0.1660 0.4369; 0.6664 0.6659 0.4369; 0.6664 0.1660 0.4369; 0.1663 0.6660 0.4367; 0.8330 0.3326 0.3771; 0.3330 0.8326 0.3771; 0.8330 0.8326 0.3771; 0.3330 0.3326 0.3771; 0.9997 0.4992 0.3614; 0.9996 0.9993 0.3614; 0.4997 0.4993 0.3614; 0.4997 0.9992 0.3614; 0.6663 0.6658 0.2945; 0.6663 0.1659 0.2945; 0.1663 0.6659 0.2945; 0.1663 0.1659 0.2945; 0.8330 0.3325 0.2851; 0.8330 0.8325 0.2851; 0.3330 0.8325 0.2851; 0.3330 0.3325 0.2851; 0.4996 0.4991 0.2490; 0.9996 0.4991 0.2490; 0.9996 0.9991 0.2490; 0.4996 0.9991 0.2489"}}, "run_times": ["a crystal's r²SCAN+rVV10 relaxation in VASP, with steps from PET-MAD (10 atoms): 409 s on 8 vCPUs (AMD EPYC).", "a search of the faces with the learned potential PET-MAD, 4 runs (35 to 140 atoms): 100 to 651 s each on 16 vCPUs (AMD EPYC, Intel Xeon).", "a film's r²SCAN+rVV10 relaxation in VASP, with steps from PET-MAD (35 atoms): 553 s on 16 vCPUs (Intel Xeon).", "a film's r²SCAN+rVV10 relaxation in VASP, with steps from PET-MAD, 4 runs (140 atoms): 1,664 to 2,410 s each on 32 vCPUs (AMD EPYC, Intel Xeon).", "a search of the dopants' sites with the learned potential PET-MAD, 6 runs (140 atoms): 156 to 189 s each on 32 vCPUs (AMD EPYC, Intel Xeon).", "a search of the dopants' sites with the learned potential PET-MAD, 3 runs (140 atoms): 52 to 96 s each on 8 vCPUs (AMD EPYC, Intel Xeon).", "a film's single points in VASP, in r²SCAN+rVV10, r²SCAN, PBEsol and the LDA, with Bader's charges by critic2, 4 runs (140 atoms): 1,893 to 3,095 s each on 32 vCPUs (AMD EPYC, Intel Xeon).", "a film's one-shot HSE06 single point in VASP, after one in r²SCAN+rVV10, 4 runs (140 atoms): 2,327 to 3,074 s each on 32 vCPUs (AMD EPYC).", "a crystal's single points in VASP, in r²SCAN+rVV10, r²SCAN, PBEsol and the LDA, with Bader's charges by critic2 (40 atoms): 531 s on 16 vCPUs (AMD EPYC).", "a crystal's one-shot HSE06 single point in VASP, after one in r²SCAN+rVV10 (40 atoms): 470 s on 32 vCPUs (AMD EPYC).", "a crystal's r²SCAN+rVV10 relaxation in VASP, with steps from PET-MAD (40 atoms): 1,171 s on 32 vCPUs (AMD EPYC).", "a crystal's single points in VASP, in r²SCAN+rVV10, r²SCAN, PBEsol and the LDA, with Bader's charges by critic2 (40 atoms): 1,337 s on 32 vCPUs (AMD EPYC).", "a crystal's one-shot HSE06 single point in VASP, after one in r²SCAN+rVV10 (40 atoms): 751 s on 16 vCPUs (AMD EPYC).", "a crystal's single points in VASP, in r²SCAN+rVV10, r²SCAN, PBEsol and the LDA, with Bader's charges by critic2 (10 atoms): 185 s on 8 vCPUs (AMD EPYC).", "a crystal's one-shot HSE06 single point in VASP, after one in r²SCAN+rVV10 (10 atoms): 212 s on 8 vCPUs (AMD EPYC)."]}